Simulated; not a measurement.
{"formula": "Ca3Mo2Si3O12", "space_group": "Ia-3d", "property": "lattice thermal conductivity", "of": {"temperature_K": 600}, "method": {"name": "the phonons' Boltzmann equation with three-phonon, four-phonon and isotope scattering but none by spins, and wave-like tunnelling between branches, on forces from r²SCAN+U", "program": "The DFT code, phono3py 4.13 and FourPhonon 1.3, with our own scripts for the force constants and the isotopes' scattering", "known_error": "In our test of r²SCAN near 300 K on 44 crystals that are bonded in three dimensions, it lay typically 13% above single crystals' measured values and 50% above polycrystals', and one in ten was off by a factor of 2. None of those was a metal or a magnet, or held hydrogen. Our tests used an earlier version of our scripts."}, "notes": ["The crystal is taken as perfectly ordered, and any mixing of its elements on one kind of site, as in a solid solution, would usually lower the conductivity, and greatly if their masses differ widely.", "The conductivity is a mean over directions, for the perfect lattice as it is at 0 K, whether or not that survives to this temperature.", "The force constants were fitted to the forces in 18 randomly displaced supercells, with Born charges found by perturbation theory with PBEsol+U, on the crystal as relaxed in that, with a U of 4.38 eV on Mo.", "The forces are those of the antiferromagnetic state that was calculated, at 0 K. Heat that the spins carry is left out, and so is their scattering of phonons. That scattering would lower the lattice's part, above all where the spins are disordered. In our test at 300 K, MnF₂, MnO and MnTe, and NiO and Fe₂O₃ with a U, came out at 0.7 to 1.4 times their measured conductivities, but Cr₂O₃ at 3.4 times.", "The strongest bonds set the cubic forces' share, which says little of a loosely held atom.", "The carriers' medians are weighted by the heat that each mode carries, and that of the free path needn't be the product of the other two. These medians follow whichever modes still carry the heat, so more scattering can raise them.", "Branches are counted from the lowest at each wavevector.", "The phonons' mesh has 125 wavevectors, and a listed mode's share of the heat is that of all its equivalent wavevectors together. The modes nearest Γ also stand for the longer waves that the mesh misses, so their shares, and those of the lowest frequencies, depend on the mesh.", "Tunnelling between branches is in the conductivity, and is left out of the shares of the heat and of the medians.", "The heat capacity and the diffusivity too are the vibrations' alone.", "Wavevectors q are in the reciprocal axes of the conventional cell.", "The remaining notes are on the crystal's structure and ground state.", "The gap in r²SCAN+U may be too narrow, but a U on Mo or W can also open a gap in a crystal that is really a metal.", "r²SCAN+U can choose the wrong magnetic order, or give one to a crystal that really has none."], "structure": {"cell": {"a": 12.286}, "sites": [["Ca", "24c", 0.125, 0, 0.25], ["Mo", "16a", 0, 0, 0], ["Si", "24d", 0.375, 0, 0.25], ["O", "96h", 0.0409, 0.0517, 0.6598]], "relaxed_in": "r²SCAN+U (U = 2.7 eV on Mo)", "starting_structure": "a calculated one from the Alexandria database"}, "values": {"conductivity_W_per_m_K": 3.5, "isotopically_pure_conductivity_W_per_m_K": 3.5, "conductivity_in_100_nm_grains_W_per_m_K": 3.0, "frequency_below_which_heat_is_carried_in_100_nm_grains_cm-1": {"50%": 89, "90%": 239}, "percent_of_heat_by_the_lowest_three_branches_in_100_nm_grains": 57, "lattice_thermal_diffusivity_mm2_per_s": 1.1, "isochoric_heat_capacity_MJ_per_m3_K": 3.19, "heat_carriers": {"median_free_path_nm": 21, "median_speed_km_per_s": 3.9, "median_lifetime_ps": 4.0, "percent_of_heat_capacity_that_carries_half_the_heat": 0.47}, "frequency_below_which_heat_is_carried_cm-1": {"50%": 73, "90%": 213}, "percent_of_heat_by_frequency_cm-1": {"0 to 50": 19, "50 to 100": 49, "100 to 150": 17, "150 to 200": 4, "200 to 250": 4, "250 to 300": 2, "300 to 350": 1, "over 350": 4}, "percent_of_heat_by_branch": {"1": 19, "2": 21, "3": 25, "4": 3, "5": 4, "6": 1, "7 to 240": 27}, "modes_that_carry_the_most_heat": [{"branch": 3, "at": "q = (1/5, 1/5, 0)", "equivalent_wavevectors": 12, "frequency_cm-1": 57, "speed_km_per_s": 7.2, "lifetime_ps": 8.0, "percent_of_heat": 13.4}, {"branch": 2, "at": "q = (1/5, 1/5, 0)", "equivalent_wavevectors": 12, "frequency_cm-1": 36, "speed_km_per_s": 4.6, "lifetime_ps": 12, "percent_of_heat": 8.5}, {"branch": 1, "at": "q = (1/5, 1/5, 0)", "equivalent_wavevectors": 12, "frequency_cm-1": 29, "speed_km_per_s": 3.7, "lifetime_ps": 15, "percent_of_heat": 6.9}, {"branch": 3, "at": "q = (2/5, 1/5, 1/5)", "equivalent_wavevectors": 24, "frequency_cm-1": 96, "speed_km_per_s": 6.5, "lifetime_ps": 3.4, "percent_of_heat": 6.9}, {"branch": 1, "at": "q = (2/5, 1/5, 1/5)", "equivalent_wavevectors": 24, "frequency_cm-1": 53, "speed_km_per_s": 4.0, "lifetime_ps": 6.0, "percent_of_heat": 4.6}, {"branch": 2, "at": "q = (2/5, 1/5, 1/5)", "equivalent_wavevectors": 24, "frequency_cm-1": 57, "speed_km_per_s": 4.2, "lifetime_ps": 5.3, "percent_of_heat": 4.5}, {"branch": 10, "at": "q = (3/5, 1/5, 0)", "equivalent_wavevectors": 24, "frequency_cm-1": 126, "speed_km_per_s": 6.1, "lifetime_ps": 2.1, "percent_of_heat": 3.2}, {"branch": 2, "at": "q = (3/5, 1/5, 0)", "equivalent_wavevectors": 24, "frequency_cm-1": 68, "speed_km_per_s": 4.0, "lifetime_ps": 4.2, "percent_of_heat": 2.9}], "heat_capacity_weighted_anharmonic_linewidth_percent_of_frequency": 2.4, "cubic_forces_at_classical_thermal_displacements_percent_of_harmonic": 20, "four_phonon_percent_of_heat_carrying_phonons_scattering": 7, "tunnelling_percent_of_conductivity": 32}, "ground_state": {"method": "r²SCAN+U", "program": "dft", "energy_above_hull_meV_per_atom": 0, "magnetic_order": "antiferromagnetic"}, "notes_on_the_results": {"notes": ["The isotopes' scattering is by Tamura's formula, with each atom's density of modes from our own sum over 4,166 wavevectors, in place of phono3py's widths.", "The conductivity may not be converged, since the mesh of phonons has only 125 wavevectors.", "The conductivity would be 6% higher without four-phonon scattering, and 1% higher in the relaxation-time approximation.", "Our own correction for the longest sound waves, which phono3py's mesh samples poorly, gives 11% of the conductivity.", "The grains' walls are taken to scatter every phonon. The conductivity in grains includes 1.1 W/(m K) of tunnelling, which was calculated again with the walls' scattering added to the modes' widths.", "Tunnelling isn't calculated again for the mean values without four-phonon scattering and with one isotope of each element, but is held at 1.1 W/(m K).", "By the fitted force constants, the lowest optical mode at Γ is 118 cm⁻¹, with 40% of its kinetic energy on Mo, 36% on Ca and 18% on O; and the lowest mode of the waves that double the cell, at N, is 71 cm⁻¹, moving the atoms mostly across the wavevector, with 34% of its kinetic energy on Mo, 32% on O, 21% on Ca and 14% on Si. A mode can be low because its atoms are heavy, so these shares needn't show which atom is held most loosely.", "A separate calculation of its harmonic spectrum, by frozen waves, found no imaginary mode at its own wavevectors."]}, "run_times": {"this_property": ["Drawing of randomly displaced supercells: 6 s on 4 vCPUs (AMD EPYC).", "r²SCAN+U single point, 22 runs (spin-polarised): from 61 s (240 atoms, 2 k-points) to 4.1 min (400 atoms, 2 k-points) on 16 vCPUs (AMD EPYC), summing to 53 min.", "PBEsol+U single point, 2 runs (80 atoms, spin-polarised): 11 s (3×3×3 k-mesh) and 36 s (4×4×4 k-mesh) on 16 vCPUs (AMD EPYC).", "PBEsol+U relaxation (80 atoms, 3×3×3 k-mesh, spin-polarised, 6 steps): 31 s on 16 vCPUs (AMD EPYC).", "PBEsol+U single point with band energies, 2 runs (80 atoms, 4×4×4 k-mesh, spin-polarised): 35 s (bands at 4 k-points) and 39 s (bands at 8 k-points) on 16 vCPUs (AMD EPYC).", "PBEsol+U DFPT permittivity and Born charges with their ground state (80 atoms, 3×3×3 k-mesh, further k-points of its own for the field's response, spin-polarised): 99 s on 16 vCPUs (AMD EPYC).", "phono3py and FourPhonon, phonon Boltzmann transport with three-phonon scattering and randomly sampled four-phonon processes, after a fit of force constants to given forces (80 atoms, 125 three-phonon q-points): 13 min on 60 vCPUs (Intel Xeon).", "Together these used 28 vCPU-hours."]}}